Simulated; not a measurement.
{"property": "XPS core-level shifts at a defect", "host": "bixbyite Y₂O₃", "formula": "Y2O3", "space_group": "Ia-3", "defect": "Hf on a site of Y next to an interstitial H", "symbol": "Hf_Y–H_i(0)", "charge": 0, "series": ["Core-level shifts of Hf in bixbyite Y₂O₃", "Core-level shifts of the host's atoms around a guest on a site of Y next to an interstitial H in bixbyite Y₂O₃"], "method": "Every value is calculated by DFT, and not measured, in the plane-wave PAW program VASP 6.6.1. The cell has 160 sites, on a lattice from r²SCAN in our DFT code, with one mean-value k-point, a cutoff of 410 eV and the PAW files H, Hf_sv_GW, O and Y_sv. The start is the lowest state of this charge in an earlier search of many sites, shapes and spins, in r²SCAN and HSE06. Its relaxation is in the meta-GGA r²SCAN, as a closed shell. That state's bonds, charges and core levels are used to choose at most three atoms, within 5.5 Å of the defect. On that structure, r²SCAN, the screened hybrid HSE06 and the GGA PBEsol give each one's binding energy as the difference of two total energies (ΔSCF), without and with a whole core hole. Its electron leaves the cell, the valence electrons relax, and the atoms and the other core electrons are held. The hole has no spin, and there is no spin–orbit coupling. Such an energy holds a constant of the PAW file, so only its shift is given, from a reference in the same supercell. Our own code aligns each cell with the perfect one by its far atoms' core levels, and takes out the potential of a charged defect's images, as Kumagai and Oba's point charges (Phys. Rev. B 89, 195205) in the crystal's calculated static permittivity. Bader charges are from critic2, with the smooth valence density summed in the whole density's basins, so they can differ from all-electron ones. The warm-ups start from neutral atoms' density, which in a charged cell draws a harmless warning from VASP's mixer (BRMIX).", "definitions": "A positive shift is to a higher binding energy. It's that between two peaks of one sample, with one Fermi level, in the limit of few defects. A defect that moves the Fermi level also moves all the peaks together, which isn't counted. A charged defect's own potential is counted, with no screening by free carriers or by a nearby defect of the other sign. The initial-state part is from the Kohn–Sham core level in the ground state, and the screening part is the rest, which is negative where the electrons screen the hole better than at the reference. The final state is the one that an SCF with a closed shell reached, and there are no satellites, widths or intensities. Few atoms lie beside a dilute defect, so a shift doesn't show that its peak could be seen. A small v is a vacancy.", "lab_check": "This method missed its lab check, whose mark was a mean miss of 25%. On 36 shifts of a host's atom with one or two known bonds changed, r²SCAN's mean miss was 0.63 eV, or 56% of the measured shifts' mean size (59% in HSE06 and 52% in PBEsol). Of the 34 that were measured at 0.3 eV or more, it gave 33 the right sign and 1 almost no shift, but it gave the smaller shift of Si–H in silicon the wrong sign. All are lines of O, C, Si, Ge or As, so no metal's line was checked, and none was measured at a lone defect in a bulk crystal. They are of the same bond at a surface, at an interface or in a film, where its strain, screening and charge differ. Our shift was too large in 13 of the 14 where our defect was charged (mostly O–H), and too small in 15 of the 22 where it was neutral. On 6 shifts between two forms of a guest, mostly in heavily doped or implanted samples, r²SCAN's mean miss was 2.55 eV (89%), with every sign right. Most of that miss is from two shifts in SiO₂ between forms of opposite charge, which it made about 2.5 times too large.", "known_error": "In our tests in r²SCAN, a cell about twice as large moved 35 shifts at 16 charged defects by a mean 0.02 eV (1.5% of their mean size) and at most 0.08, and 12 shifts at 6 neutral ones by a mean 0.04 eV (6%) and at most 0.15, at a deep defect in silicon. A cutoff of 600 eV with harder PAW files for the light elements moved 20 shifts by a mean 0.01 eV (0.7%). Like atoms' core levels in the perfect cells differ by up to 0.04 eV, and mostly by under 0.01, so a shift of under 0.1 eV means little. Searching 61 defects again, with three times the random moves, found a lower state at 7 of their 183 stable charges (4%).", "notes": ["H has no core level.", "In our tests on a few gas molecules, this PAW file for Hf, with its frozen core, made Hf 4f shifts from the HfO₂ molecule's line about 0.3 eV (19%) larger than all-electron ΔSCF's in PySCF."], "lines": [{"line": "Hf 4f", "atom": "Hf1", "which": "the defect's own Hf", "neighbours_in_r²SCAN": "6 O at 2.06 to 2.14 Å", "Bader_charge_in_r²SCAN_e": 2.62, "against": "the line of Hf_Y(+1) in the same crystal", "shift_eV": {"r²SCAN": -0.3, "HSE06": -0.3, "PBEsol": -0.3}, "agreement_between_methods": "The three methods agree on the sign. They span 0.00 eV, or 0% of their mean size.", "parts_in_r²SCAN_eV": {"initial_state": -0.31, "screening": 0.01}, "alignment_and_images_included_in_r²SCAN_eV": -0.22, "reference_sites_in_r²SCAN": [{"neighbours": "6 O at 2.09 to 2.19 Å", "Bader_charge_e": 2.6}]}, {"line": "O 1s", "atom": "O8", "which": "the O whose bonds the defect changes most, or one of several such, which is on or near a site of its own, 2.1 Å from the nearest part of the defect", "neighbours_in_r²SCAN": "1 Hf at 2.14 Å and 3 Y at 2.28 to 2.37 Å", "Bader_charge_in_r²SCAN_e": -1.44, "against": "the line of O in the perfect crystal", "shift_eV": {"r²SCAN": 0.36, "HSE06": 0.38, "PBEsol": 0.33}, "agreement_between_methods": "The three methods agree on the sign. They span 0.05 eV, or 14% of their mean size.", "parts_in_r²SCAN_eV": {"initial_state": 0.36, "screening": 0.0}, "alignment_and_images_included_in_r²SCAN_eV": 0.05, "reference_sites_in_r²SCAN": [{"neighbours": "4 Y at 2.25 to 2.33 Å", "Bader_charge_e": -1.47}]}, {"line": "Y 3d", "atom": "Y9", "which": "the Y whose bonds the defect changes most, or one of several such, which is on or near a site of its own, 2.3 Å from the nearest part of the defect", "neighbours_in_r²SCAN": "6 O at 2.23 to 2.43 Å and 1 H at 2.28 Å", "Bader_charge_in_r²SCAN_e": 2.2, "against": "the line of Y on the same kind of site in the perfect crystal", "shift_eV": {"r²SCAN": 0.05, "HSE06": 0.04, "PBEsol": 0.03}, "shift_from_the_mean_line_of_all_its_sites_eV": {"r²SCAN": 0.02, "HSE06": 0.01, "PBEsol": 0.01}, "agreement_between_methods": "The three methods agree that it's within 0.1 eV of zero. They span 0.02 eV.", "parts_in_r²SCAN_eV": {"initial_state": 0.12, "screening": -0.07}, "alignment_and_images_included_in_r²SCAN_eV": 0.05, "reference_sites_in_r²SCAN": [{"share": 0.25, "neighbours": "6 O at 2.28 Å", "Bader_charge_e": 2.21, "shift_from_the_mean_eV": 0.08}, {"is_this_atom's": true, "share": 0.75, "neighbours": "6 O at 2.25 to 2.33 Å", "Bader_charge_e": 2.2, "shift_from_the_mean_eV": -0.03}]}], "structure_in_r²SCAN": {"shape": "One Hf lies on a 6-fold site of Y, with 6 O at 2.06 to 2.14 Å. One H lies between the sites, with 4 Y at 2.28 to 2.36 Å and 6 O at 2.54 to 2.63 Å. Those two atoms are 4.34 Å apart. The site of Y that holds Hf is of kind 1 of 2, which has 6 O at 2.28 Å in the perfect crystal.", "largest_force_eV_per_Å": 0.03, "triplet_above_the_closed_shell_at_this_structure_and_k_point_eV": 4.57, "nearest_and_most_shifted_atoms": {"columns": "atom, x, y and z (Å from the defect's middle), Bader charge (e), and initial-state shift (eV; Hf 4f, O 1s and Y 3d) from its own site in the perfect crystal, or for one of the defect's own atoms from its reference", "rows": ["Hf1 0.731 -0.727 -1.908 +2.62 -0.31", "H2 -0.731 0.727 1.908 -0.68 –", "O3 -0.608 0.137 -0.601 -1.42 +0.23", "O4 2.106 0.582 -0.984 -1.44 +0.33", "O5 1.644 -2.128 -0.591 -1.44 +0.36", "O6 -0.173 0.665 -3.242 -1.44 +0.35", "O7 -0.664 -2.050 -2.829 -1.44 +0.34", "O8 2.051 -1.654 -3.307 -1.44 +0.36", "Y9 0.627 1.855 0.467 +2.20 +0.12", "Y10 -2.212 -0.659 0.840 +2.20 +0.03", "Y11 -1.852 2.210 3.321 +2.20 -0.03", "Y12 0.620 -0.615 3.302 +2.20 +0.06", "O13 -0.258 3.216 2.011 -1.45 -0.19", "O14 -3.215 0.665 2.419 -1.45 -0.22", "O15 -0.673 -1.870 1.910 -1.45 -0.11", "O16 1.876 0.799 1.978 -1.45 -0.02", "Y17 3.373 -3.012 -1.882 +2.20 +0.19"]}, "references": {"Hf_Y(+1)": "One Hf lies on a 6-fold site of Y, with 6 O at 2.09 to 2.19 Å. The site of Y that holds Hf is of kind 2 of 2, which has 6 O at 2.25 to 2.33 Å in the perfect crystal."}, "primitive_cell_Å": ["5.3045 5.3045 5.3045", "5.3045 -5.3045 -5.3045", "-5.3045 5.3045 -5.3045"], "supercell_matrix": [[-1, 1, 0], [0, -1, 1], [1, 2, 1]], "nearest_image_Å": 15}, "run_times": ["r²SCAN relaxation in VASP, with core levels and a triplet's single point, 2 runs (160 to 161 atoms): 1,192 to 2,427 s each on 16 vCPUs (AMD EPYC, Intel Xeon).", "r²SCAN relaxation of the perfect cell in VASP, with core levels and Bader charges (160 atoms): 566 s on 16 vCPUs (AMD EPYC).", "r²SCAN single point in VASP, and its Bader charges in critic2, 3 runs (160 to 161 atoms): 401 to 779 s each on 16 vCPUs (AMD EPYC).", "r²SCAN single points without a core hole and with each, in VASP, from a semilocal warm-up, 4 runs (160 to 161 atoms): 897 to 3,636 s each on 16 vCPUs (AMD EPYC, Intel Xeon).", "HSE06 single point without a core hole, in VASP, from a semilocal warm-up, 3 runs (160 to 161 atoms): 3,757 to 4,212 s each on 16 vCPUs (AMD EPYC, Intel Xeon).", "HSE06 single point with a core hole, in VASP, from a semilocal warm-up, 7 runs (160 to 161 atoms): 3,004 to 4,084 s each on 16 vCPUs (AMD EPYC, Intel Xeon).", "PBEsol single points without a core hole and with each, in VASP, from a semilocal warm-up, 4 runs (160 to 161 atoms): 484 to 1,552 s each on 16 vCPUs (AMD EPYC).", "PBEsol single point without a core hole, in VASP, from a semilocal warm-up (160 atoms): 256 s on 16 vCPUs (AMD EPYC)."]}